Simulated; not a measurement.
{"formula": "Hf2SnC", "space_group": "P6_3/mmc", "property": "relaxed structure and ground state", "method": {"name": "LAK", "program": "VASP 6.6.1", "in_general": "The crystal is relaxed with density functional theory in VASP, a plane-wave PAW code, using LAK, a meta-GGA functional, with spin. DFT starts from a learned potential's guess (PET-MAD or PET-OMat) where that lies near the starting structure, and from the starting structure too where the guess goes far. A few collinear magnetic orders are tried wherever a moment survives, and the relaxation keeps the starting symmetry unless such an order lowers it. All this is at 0 K, for perfectly ordered crystals, without zero-point energy, spin–orbit coupling, a Hubbard U or long-range dispersion forces. VASP gives the energies, forces and stresses, and our own optimiser moves the atoms and the cell, with the stress corrected for the finite cutoff."}, "structure": {"cell": {"a": 3.367, "c": 14.523}, "sites": [["Hf", "4f", "1/3", "2/3", 0.5845], ["Sn", "2c", "1/3", "2/3", 0.25], ["C", "2a", 0, 0, 0]], "relaxed_in": "LAK", "starting_structure": "a calculated one from the Materials Project", "before_relaxation": {"space_group": "P6_3/mmc", "cell": {"a": 3.327, "c": 14.416}, "sites": [["Hf", "4f", "1/3", "2/3", 0.5844], ["Sn", "2c", "1/3", "2/3", 0.25], ["C", "2a", 0, 0, 0]]}}, "values": {"volume_Å3_per_atom": 17.82, "density_g_per_cm3": 11.36, "formation_energy_eV_per_atom": -0.684, "band_gap_eV": 0.0, "magnetic_order": "none"}, "notes_on_the_results": {"notes": ["Relaxed Hf₂SnC: space group P6_3/mmc, 8 atoms in the primitive cell, 17.82 Å³ per atom, 11.36 g/cm³", "Neighbours: Hf has 3 C at 2.30 Å, 3 Sn at 3.09 Å and 9 Hf (3 at 3.13 and 6 at 3.37 Å). Sn has 6 Hf at 3.09 Å and 6 Sn at 3.37 Å [anticuboctahedron]. C has 6 Hf at 2.30 Å [CHf₆ octahedron, angles 86 to 94°].", "Formation energy: −0.684 eV per atom, from hcp Hf (space group P6_3/mmc), grey Sn (space group Fd-3m) and graphite (space group P6_3/mmc).", "Magnetism: no moments. No lower state came from starting with parallel spins.", "Band gap (LAK): none, so it is a metal. The density of states at the Fermi level, averaged over about 0.1 eV, is 0.34 per eV per atom."]}, "run_times": {"this_calculation": ["VASP, LAK single point, 4 runs (8 atoms): from 85 s (300 k-points, light settings) to 4.7 min (300 k-points, spin-polarised, light settings) on 4 vCPUs, summing to 12 min.", "The learned potential PET-OMat, finite-difference Hessian to precondition DFT's relaxation, 2 runs (8 atoms): 9 to 14 s each on 4 vCPUs (AMD EPYC).", "VASP, LAK relaxation (8 atoms, 162 k-points, 4 steps): 5.5 min on 4 vCPUs (AMD EPYC).", "VASP, LAK relaxation (8 atoms, 432 k-points, 4 steps): 4.8 min on 16 vCPUs (AMD EPYC).", "VASP, LAK single point with band energies (8 atoms, 432 k-points, bands at 96 k-points): 3.2 min on 16 vCPUs (AMD EPYC).", "Together these used 3.3 vCPU-hours."]}}